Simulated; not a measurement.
{"formula": "Ba2Mg3Zn6", "space_group": "Cmmm", "property": "electric field gradients and quadrupole couplings", "method": {"name": "r²SCAN", "program": "dft", "known_error": "In our tests on 74 crystals, 83 quadrupole couplings of various elements lay typically 10% from the measured ones, and within 25% four times in five, though small ones can be far off."}, "notes": ["The gradients are for atoms at rest. Vzz is the tensor's principal value of largest size. A coupling is the size of eQVzz/h, for the isotope's tabulated quadrupole moment Q (Stone, IAEA, INDC(NDS)-0833, 2021). A site's number counts its element's sites in the structure's order."], "caution": "Some of these results are doubtful; see the notes after them.", "values": {"sites": {"Ba": {"Vzz_1e21_V_per_m2": 2.05, "asymmetry": 0.68, "isotope": "137Ba", "quadrupole_coupling_size_MHz": 11.7, "highest_NQR_line_MHz": 6.3}, "Mg1": {"Vzz_1e21_V_per_m2": -0.91, "asymmetry": 0.88, "isotope": "25Mg", "quadrupole_coupling_size_MHz": 4.39, "highest_NQR_line_MHz": 1.19}, "Mg2": {"Vzz_1e21_V_per_m2": -1.41, "asymmetry": 0.2, "isotope": "25Mg", "quadrupole_coupling_size_MHz": 6.78, "highest_NQR_line_MHz": 2.02}, "Zn1": {"Vzz_1e21_V_per_m2": 1.8, "asymmetry": 0.83, "Vzz_axis": "along c", "isotope": "67Zn", "quadrupole_coupling_size_MHz": 5.32, "highest_NQR_line_MHz": 1.45}, "Zn2": {"Vzz_1e21_V_per_m2": -3.01, "asymmetry": 0.63, "Vzz_axis": "towards a neighbouring Zn", "isotope": "67Zn", "quadrupole_coupling_size_MHz": 8.89, "highest_NQR_line_MHz": 2.5}}}, "structure": {"cell": {"a": 9.912, "b": 12.174, "c": 4.592}, "sites": [["Ba", "4i", 0, 0.2134, 0], ["Mg", "2c", 0.5, 0, 0.5], ["Mg", "4g", 0.2947, 0, 0], ["Zn", "4h", 0.1229, 0, 0.5], ["Zn", "8q", 0.2156, 0.3474, 0.5]], "relaxed_in": "r²SCAN", "starting_structure": "a calculated one from the Alexandria database"}, "ground_state": {"method": "r²SCAN", "program": "dft", "energy_above_hull_meV_per_atom": 55, "magnetic_order": "none"}, "notes_on_the_results": {"notes": ["At Zn1, a coarser mesh of k-points changes the gradient by 5%.", "At Ba, Mg1 and Mg2, a coarser mesh of k-points may change the gradient by up to a quarter, or by 0.04 × 10²¹ V/m² where it is small.", "Where the asymmetry is near 1, Vzz's sign and axis say little."]}, "run_times": {"this_property": ["r²SCAN single point with electric field gradients (11 atoms, 704 k-points): 20 s on 16 vCPUs (AMD EPYC).", "r²SCAN single point with electric field gradients (11 atoms, 336 k-points): 30 s on 4 vCPUs (AMD EPYC).", "Together these used 7.3 vCPU-minutes."]}}